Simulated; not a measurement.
{"formula": "Ag2ZrCl6", "space_group": "R-3", "property": "effective masses", "method": {"name": "r²SCAN+rVV10 without spin–orbit coupling or phonons, as the bare bands' conductivity masses, averaged over each edge's carriers at 300 K", "program": "The DFT code and BoltzTraP2 26.3.1", "known_error": "We have no test on bands as narrow as its holes', whose masses depend strongly on the functional, and whose real carriers often hop as small polarons, while in our tests the electrons' masses of 12 semiconductors were 8% off HSE06's."}, "notes": ["A carrier's mass is the harmonic mean over directions.", "The distance to the next band is the least at one k-point, among the states within 0.1 eV of the edge.", "Coordinates of k are in the reciprocal axes of the conventional cell.", "The remaining notes are on the crystal's structure and ground state.", "r²SCAN+rVV10 puts Cu's and Ag's filled d levels too high, so such a compound's gap is typically 1 to 2 eV too narrow, and can close."], "caution": "The crystal's structure or ground state is in some doubt; see the notes after the results.", "structure": {"cell": {"a": 6.569, "c": 17.444}, "sites": [["Ag", "6c", 0, 0, 0.2099], ["Zr", "3a", 0, 0, 0], ["Cl", "18f", 0.0419, 0.326, 0.0822]], "relaxed_in": "r²SCAN+rVV10", "starting_structure": "a calculated one, made by putting other elements into a structure from the Materials Project or the Crystallography Open Database and relaxing it with the learned potential PET-OMat"}, "values": {"electron_mass_mₑ": 2.5, "electron_masses_by_direction_mₑ": {"in the ab plane": 1.9, "along c": 6.8}, "electron_density_of_states_mass_mₑ": 6.4, "effective_density_of_conduction_states_at_300_K_per_cm3": 4.1e+20, "conduction_bottom_at": "zone-boundary point k = (0.5, 0, 0.5)", "distance_to_the_next_conduction_band_eV": 0.09, "hole_mass_mₑ": 3.9, "hole_masses_by_direction_mₑ": {"in the ab plane": 3.2, "along c": 6.7}, "hole_density_of_states_mass_mₑ": 9.8, "effective_density_of_valence_states_at_300_K_per_cm3": 7.6e+20, "valence_top_at": "near k = (0.12, −0.08, 0.53)", "distance_to_the_next_valence_band_eV": 0.0}, "ground_state": {"method": "r²SCAN+rVV10", "program": "dft", "energy_above_hull_meV_per_atom": 0, "magnetic_order": "none"}, "notes_on_the_results": {"notes": ["The remaining notes are on the crystal's structure and ground state.", "The crystal's relaxation moved far from the starting structure.", "The crystal's strongest bonds, judged by their lengths, formed layers before its relaxation, and now form a three-dimensional network."]}, "run_times": {"this_property": ["r²SCAN+rVV10 single point with band energies, 2 runs (9 atoms, 50 k-points): 12 s (bands at 1 k-point) and 24 s (bands at 56 k-points) on 4 vCPUs (Intel Xeon).", "r²SCAN+rVV10 single point with band energies, 4 runs (9 atoms, 50 k-points): from 8 s (bands at 263 k-points) to 20 s (bands at 320 k-points) on 16 vCPUs, summing to 55 s.", "BoltzTraP2, band interpolation and Boltzmann transport (9 atoms, 7 bands, 558 irreducible k-points): 11 s on 4 vCPUs (AMD EPYC).", "Together these used 18 vCPU-minutes."]}}